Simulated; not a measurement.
{"material": "amorphous SiO₂/largely crystalline HfO₂ with an oxide layer of 75% Ba and 25% Ca", "family": "dipole layers between amorphous silica and largely crystalline hafnia", "design": {"dopant": "Ca", "codopant": "Ba", "share": 75}, "added_cations_1e14_per_cm2": {"Ba": 5.44, "Ca": 1.81}, "method": "Learned potentials made this structure. NEP89 quenched the two films, and PET-MAD relaxed them, and then, with every mass set to 25 u, melted the middle of the stack at 5000 K, held it at 3200 K for 4.5 ps, cooled it to 1400 K in 9 ps and then to 100 K, and relaxed it. r²SCAN at 500 eV (PAW, Γ point, dipole correction) then relaxed it for up to 12 steps, towards 0.12 eV/Å. Atoms tagged 0 stayed where the potentials put them, and those tagged 2 moved as one body. The undoped stacks' and crystalline oxides' values were calculated beforehand in the DFT code, with the same PAW files. A threshold shift is the vacuum step of a blank, which is the same stack with a layer of HfO₂, less this stack's.", "check_against_measurements": "This method missed its check: for six elements, differences between mean shifts were 0.32 V off, where 0.25 was allowed and predicting no change gives 0.44. That supports a large change's direction, and not its size. The other quantities are unchecked. No measured shift was compared for Ba. No measured shift was compared for Ca.", "limits": "There is no silicon channel, gate metal or fixed charge, and the layer was put at the interface by hand. The potentials have no explicit long-range electrostatics. PET-MAD's energies favour large dipoles more than r²SCAN's do, so it probably exaggerates differences between layers. The slab's free faces can set its gap. The melt's height is fixed by an assumed volume for each oxide, which the added thickness mostly repeats.", "note": "This is one small glass. Its step scatters from glass to glass by 0.6 to 1.2 V, depending on the layer, so only the mean of many is a prediction. A state's shares are as the DFT code divides it among the atoms, and another division would give other shares.", "zero_of_the_shifts": "The blank only adds HfO₂ to HfO₂, which should shift nothing, yet its vacuum step lies 0.26 ± 0.05 V from that of the stack with no layer, for an unknown cause. So the zero of these shifts is unsure by about that much, and those from the blank were mostly more negative than the measured ones.", "threshold_shift_of_all_cells_V": {"mean": -1.33, "standard_error": 0.085, "cells": 128, "mean_from_the_stack_with_no_layer": -1.065}, "r2SCAN": {"vacuum_step_hafnia_less_silica_eV": -0.361, "slab_gap_eV": 4.1, "highest_filled_state_shares": {"O": 0.96, "Si": 0.0, "Hf": 0.04, "Ba": 0.0, "Ca": 0.0}, "lowest_empty_state_shares": {"O": 0.64, "Si": 0.12, "Hf": 0.08, "Ba": 0.11, "Ca": 0.05}, "threshold_shift_V": -2.024, "largest_force_left_eV_per_angstrom": 0.097, "dopants": {"Ba": {"effective_coordination_number": 5.29, "oxygen_bond_angstrom": 2.702, "share_of_its_oxygens_on_Si": 0.61, "share_of_its_oxygens_on_Hf": 0.5}, "Ca": {"effective_coordination_number": 3.98, "oxygen_bond_angstrom": 2.273, "share_of_its_oxygens_on_Si": 0.29, "share_of_its_oxygens_on_Hf": 0.71}}, "Si_O_Si_bridges": 41, "oxygens_on_one_Si": 14, "O_O_bonds": 0}, "structure_from_the_learned_potentials": {"cell_angstrom": [10.5, 10.5, 30.0], "elements": "O Si Si Si O O O Si O O O Si Si O Si O Si Si Si O Si O O Si O O O Si Si O O O O O Si O O Si O O Si O O O O Si O O Si O O O O Si O Si O O O Si Si O O Si O O O O O O O O Hf O O Hf O O O O Hf O O Hf Hf O Hf O O O Hf O Hf O O O O O Hf O Hf O O O Hf O O Hf O O Hf Hf O O Hf O O O O Hf Hf O O O O Hf O Hf O O Hf O O O Hf O O O Hf O Hf O O Hf Ba O O O O Ba Ca Ba Ca Ba O O O Ba O Ba", "tags": "1110001111100100011011100101100111000101100000110010101100000111001000012121221112122112221111122121211122121111212222112211112222121122222211211111111111111111", "positions_angstrom": [[6.129, 4.616, 11.764], [4.634, 3.95, 11.655], [6.574, 7.14, 9.405], [1.159, 3.825, 6.232], [6.919, 7.622, 6.248], [6.469, 1.469, 6.469], [10.413, 4.238, 10.173], [7.671, 4.587, 11.129], [0.737, 7.997, 12.091], [9.666, 0.984, 10.26], [3.203, 8.506, 11.164], [8.874, 3.632, 6.558], [10.361, 4.846, 8.733], [2.222, 0.642, 15.589], [3.841, 4.795, 6.036], [1.033, 4.197, 7.819], [7.846, 0.888, 7.147], [8.135, 1.588, 10.063], [4.351, 9.254, 10.261], [4.77, 3.497, 5.637], [5.756, 1.021, 11.993], [8.713, 4.668, 12.322], [10.47, 0.524, 14.138], [8.081, 8.376, 7.132], [1.217, 0.791, 8.469], [6.005, 0.53, 13.489], [1.856, 8.238, 7.65], [1.303, 10.238, 14.557], [0.388, 0.063, 9.627], [8.982, 2.022, 6.851], [10.392, 9.069, 9.101], [7.269, 0.976, 11.32], [5.539, 8.087, 10.304], [8.679, 7.885, 15.909], [2.26, 1.358, 7.366], [3.602, 4.779, 7.635], [3.718, 9.927, 8.859], [6.363, 0.769, 15.082], [2.317, 4.683, 5.444], [7.834, 3.182, 10.186], [1.783, 2.08, 16.352], [7.567, 8.204, 8.691], [1.594, 2.268, 6.217], [10.159, 4.002, 5.606], [4.715, 6.122, 5.714], [6.066, 3.047, 6.52], [1.876, 3.331, 15.364], [4.896, 10.48, 11.123], [0.318, 7.854, 8.125], [0.245, 6.421, 8.899], [1.302, 10.32, 10.937], [8.157, 9.908, 6.59], [0.341, 2.088, 17.062], [4.162, 3.597, 8.577], [2.284, 9.79, 13.31], [7.371, 8.352, 15.086], [7.372, 3.883, 5.996], [3.384, 2.216, 8.178], [7.768, 0.681, 8.732], [3.17, 9.232, 7.483], [5.41, 7.195, 6.724], [4.068, 3.975, 10.118], [7.429, 5.999, 10.187], [1.847, 9.108, 11.892], [5.585, 6.609, 8.239], [2.811, 0.039, 6.59], [3.653, 4.825, 12.543], [9.612, 7.793, 7.004], [8.996, 4.578, 7.88], [4.389, 8.449, 6.792], [5.712, 3.369, 8.092], [7.4, 10.001, 15.338], [4.216, 10.477, 24.128], [2.11, 6.919, 18.848], [5.688, 10.478, 22.743], [1.755, 10.447, 19.991], [2.923, 8.734, 24.5], [8.208, 6.976, 22.548], [7.42, 8.072, 13.504], [5.015, 0.601, 15.924], [3.756, 10.314, 17.261], [8.211, 3.477, 22.55], [6.754, 8.926, 20.814], [4.216, 3.477, 24.13], [6.8, 5.23, 23.034], [4.815, 6.881, 19.482], [9.155, 6.45, 17.23], [5.683, 6.978, 22.741], [0.117, 1.727, 24.551], [0.116, 8.728, 24.553], [5.274, 7.262, 17.532], [4.582, 4.084, 20.254], [0.422, 7.146, 20.083], [6.992, 1.474, 20.962], [2.534, 4.239, 18.777], [2.962, 10.478, 22.542], [5.364, 8.726, 24.556], [1.48, 8.727, 20.904], [9.468, 3.477, 24.131], [10.326, 8.1, 18.243], [1.549, 5.232, 23.029], [10.32, 0.556, 19.826], [7.712, 0.028, 18.908], [3.015, 1.951, 17.48], [1.553, 1.729, 23.027], [0.432, 6.98, 22.738], [4.844, 5.432, 16.901], [6.803, 1.727, 23.036], [3.75, 0.31, 19.462], [1.982, 1.889, 20.623], [1.482, 7.963, 17.114], [7.602, 7.019, 20.197], [5.688, 3.478, 22.744], [6.928, 5.3, 20.925], [1.552, 8.73, 23.026], [0.437, 10.479, 22.737], [0.114, 5.229, 24.553], [5.361, 5.229, 24.556], [8.489, 4.86, 16.356], [3.489, 2.571, 19.405], [9.466, 6.978, 24.13], [8.214, 10.471, 22.55], [5.459, 2.054, 18.981], [9.25, 8.324, 20.6], [9.35, 5.983, 19.42], [5.858, 0.044, 19.669], [2.96, 3.48, 22.546], [9.47, 10.475, 24.13], [8.174, 5.23, 24.504], [8.177, 1.73, 24.505], [8.714, 10.223, 20.569], [2.92, 5.234, 24.5], [1.812, 9.895, 18.056], [7.772, 3.54, 18.859], [6.801, 8.728, 23.034], [2.956, 6.987, 22.544], [0.435, 3.48, 22.738], [2.924, 1.73, 24.499], [4.213, 6.979, 24.129], [5.364, 1.727, 24.556], [3.314, 5.71, 20.03], [0.651, 6.195, 16.555], [8.174, 8.727, 24.506], [6.551, 3.365, 20.278], [10.333, 3.401, 19.531], [0.919, 8.938, 15.441], [7.185, 2.114, 15.401], [7.273, 7.052, 18.215], [6.009, 7.696, 15.625], [9.496, 3.281, 14.654], [2.646, 4.946, 16.637], [9.45, 10.425, 17.018], [6.609, 3.775, 16.946], [0.936, 5.435, 11.939], [1.412, 5.498, 20.898], [5.392, 9.426, 18.087], [4.929, 2.386, 12.002], [5.143, 6.929, 13.202], [3.504, 8.282, 16.743], [9.092, 9.56, 12.466]]}, "structure_after_r2SCAN": {"cell_angstrom": [10.5, 10.5, 30.0], "elements": "O Si Si Si O O O Si O O O Si Si O Si O Si Si Si O Si O O Si O O O Si Si O O O O O Si O O Si O O Si O O O O Si O O Si O O O O Si O Si O O O Si Si O O Si O O O O O O O O Hf O O Hf O O O O Hf O O Hf Hf O Hf O O O Hf O Hf O O O O O Hf O Hf O O O Hf O O Hf O O Hf Hf O O Hf O O O O Hf Hf O O O O Hf O Hf O O Hf O O O Hf O O O Hf O Hf O O Hf Ba O O O O Ba Ca Ba Ca Ba O O O Ba O Ba", "tags": "1110001111100100011011100101100111000101100000110010101100000111001000012121221112122112221111122121211122121111212222112211112222121122222211211111111111111111", "positions_angstrom": [[6.046, 4.628, 11.715], [4.604, 3.86, 11.681], [6.571, 7.132, 9.405], [1.159, 3.825, 6.232], [6.919, 7.622, 6.248], [6.469, 1.469, 6.469], [10.393, 4.194, 10.152], [7.595, 4.564, 11.131], [0.622, 7.787, 11.769], [9.663, 0.977, 10.267], [3.157, 8.383, 11.006], [8.874, 3.632, 6.558], [10.361, 4.846, 8.733], [1.908, 0.021, 15.486], [3.841, 4.795, 6.036], [1.033, 4.197, 7.819], [7.846, 0.888, 7.147], [8.123, 1.562, 10.085], [4.328, 9.22, 10.23], [4.77, 3.497, 5.637], [5.733, 0.911, 11.992], [8.648, 4.587, 12.309], [10.239, -0.139, 13.905], [8.081, 8.376, 7.132], [1.217, 0.791, 8.469], [5.941, 0.198, 13.402], [1.856, 8.238, 7.65], [1.067, 9.614, 14.398], [0.385, 0.064, 9.632], [8.982, 2.022, 6.851], [10.392, 9.069, 9.101], [7.247, 0.896, 11.313], [5.563, 8.106, 10.297], [8.473, 7.281, 15.705], [2.26, 1.358, 7.366], [3.602, 4.779, 7.635], [3.718, 9.927, 8.859], [6.178, 0.232, 15.035], [2.317, 4.683, 5.444], [7.776, 3.145, 10.201], [1.536, 1.469, 16.228], [7.567, 8.204, 8.691], [1.594, 2.268, 6.217], [10.159, 4.002, 5.606], [4.715, 6.122, 5.714], [6.066, 3.047, 6.52], [1.661, 2.708, 15.229], [4.804, 10.473, 11.081], [0.318, 7.854, 8.125], [0.245, 6.421, 8.899], [1.306, 10.25, 10.923], [8.157, 9.908, 6.59], [0.074, 1.516, 16.9], [4.162, 3.597, 8.577], [2.196, 9.3, 13.23], [7.162, 7.795, 14.928], [7.372, 3.883, 5.996], [3.384, 2.216, 8.178], [7.768, 0.681, 8.732], [3.17, 9.232, 7.483], [5.41, 7.195, 6.724], [4.057, 3.878, 10.136], [7.427, 5.994, 10.182], [1.752, 8.894, 11.718], [5.585, 6.609, 8.239], [2.811, 0.039, 6.59], [3.566, 4.658, 12.578], [9.612, 7.793, 7.004], [8.996, 4.578, 7.88], [4.389, 8.449, 6.792], [5.712, 3.369, 8.092], [7.154, 9.425, 15.26], [3.971, 9.812, 23.946], [1.864, 6.256, 18.636], [5.443, 9.813, 22.562], [1.51, 9.792, 19.83], [2.678, 8.07, 24.319], [7.963, 6.311, 22.367], [7.156, 7.64, 13.327], [4.76, 0.022, 15.753], [3.517, 9.692, 17.106], [7.966, 2.812, 22.368], [6.514, 8.271, 20.638], [3.971, 2.813, 23.949], [6.555, 4.565, 22.853], [4.552, 6.292, 19.32], [8.908, 5.856, 17.06], [5.438, 6.314, 22.559], [-0.128, 1.062, 24.37], [-0.129, 8.064, 24.372], [5.043, 6.664, 17.383], [4.334, 3.466, 20.091], [0.182, 6.504, 19.886], [6.772, 0.804, 20.781], [2.286, 3.586, 18.622], [2.718, 9.814, 22.361], [5.119, 8.061, 24.374], [1.244, 8.062, 20.717], [9.223, 2.812, 23.95], [10.086, 7.472, 18.045], [1.304, 4.567, 22.847], [10.07, -0.112, 19.637], [7.452, -0.637, 18.726], [2.746, 1.302, 17.359], [1.308, 1.064, 22.846], [0.187, 6.316, 22.556], [4.591, 4.83, 16.811], [6.558, 1.063, 22.854], [3.499, -0.329, 19.312], [1.712, 1.233, 20.474], [1.254, 7.327, 16.926], [7.377, 6.364, 20.035], [5.443, 2.814, 22.562], [6.688, 4.648, 20.748], [1.307, 8.065, 22.845], [0.192, 9.814, 22.556], [-0.13, 4.564, 24.372], [5.116, 4.564, 24.375], [8.227, 4.271, 16.209], [3.233, 1.938, 19.282], [9.221, 6.313, 23.949], [7.969, 9.807, 22.369], [5.201, 1.409, 18.852], [9.01, 7.675, 20.411], [9.11, 5.342, 19.227], [5.609, -0.606, 19.52], [2.716, 2.815, 22.365], [9.226, 9.81, 23.948], [7.929, 4.565, 24.323], [7.932, 1.065, 24.324], [8.458, 9.573, 20.388], [2.676, 4.569, 24.318], [1.576, 9.233, 17.895], [7.533, 2.895, 18.723], [6.556, 8.063, 22.852], [2.711, 6.322, 22.363], [0.19, 2.815, 22.557], [2.679, 1.066, 24.318], [3.968, 6.315, 23.947], [5.12, 1.063, 24.375], [3.077, 5.086, 19.856], [0.406, 5.568, 16.345], [7.929, 8.062, 24.325], [6.304, 2.71, 20.123], [10.087, 2.772, 19.414], [0.725, 8.26, 15.202], [7.031, 1.524, 15.446], [7.035, 6.433, 18.044], [5.807, 7.12, 15.475], [9.329, 2.717, 14.622], [2.416, 4.331, 16.501], [9.224, 9.818, 16.884], [6.36, 3.217, 16.824], [0.736, 5.219, 12.11], [1.166, 4.861, 20.711], [5.137, 8.807, 17.918], [5.002, 2.329, 12.094], [4.687, 6.941, 13.128], [3.274, 7.666, 16.538], [8.806, 9.056, 12.147]]}, "run_times": ["melt and quench of 2 cells with the learned potential PET-MAD, 64 runs (160 atoms): 2,040 to 4,809 s each on 4 vCPUs (AMD EPYC, Intel Xeon).", "r²SCAN relaxation, 128 runs (160 atoms): 93 to 1,182 s each on 16 vCPUs (AMD EPYC, Intel Xeon).", "HSE06 single point, 4 runs (160 atoms): 399 to 710 s each on 16 vCPUs (AMD EPYC, Intel Xeon)."]}